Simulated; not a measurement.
{"formula": "Sr2Co2Si2C", "space_group": "C2/m", "property": "electric field gradients and quadrupole couplings", "method": {"name": "r²SCAN", "program": "dft", "known_error": "In our tests on 74 crystals, none a known magnet or with a U, 83 quadrupole couplings lay typically 10% from the measured ones, but small ones can be far off, and in four salts with nearly degenerate d orbitals Fe's Mössbauer splittings were mostly 1.6 to 3 times too large."}, "notes": ["The gradients are for atoms at rest. Vzz is the tensor's principal value of largest size. A coupling is the size of eQVzz/h, for the isotope's tabulated quadrupole moment Q (Stone, IAEA, INDC(NDS)-0833, 2021).", "The gradients are those of the magnetic state, whose order, uneven filling of the orbitals or slight distortion can give a site a gradient or an asymmetry that the structure's symmetry forbids. Where it makes a site's atoms differ, the largest is given. An NQR line leaves out the hyperfine field of that order, which would split it.", "The remaining notes are on the crystal's structure and ground state.", "r²SCAN puts the magnetic metals Cr, Fe and Co too low in energy beside many of their compounds, so one that has been made can seem unstable, most of all where that element is among its competing phases."], "caution": "Some of these results are doubtful; see the notes after them.", "structure": {"cell": {"a": 11.077, "b": 4.019, "c": 7.218, "beta": 126.81}, "sites": [["Sr", "4i", 0.4429, 0, 0.6891], ["Co", "4i", 0.1824, 0, 0.0761], ["Si", "4i", 0.2, 0, 0.7773], ["C", "2a", 0, 0, 0]], "relaxed_in": "r²SCAN", "starting_structure": "a calculated one from the Alexandria database"}, "values": {"sites": {"Sr": {"Vzz_1e21_V_per_m2": 2.3, "asymmetry": 0.02, "isotope": "87Sr", "quadrupole_coupling_size_MHz": 16.9, "highest_NQR_line_MHz": 2.82}, "Co": {"Vzz_1e21_V_per_m2": 2.99, "asymmetry": 0.78, "Vzz_axis": "at 42° to its shortest bond (to C)", "isotope": "59Co", "quadrupole_coupling_size_MHz": 30.4, "highest_NQR_line_MHz": 6.1}, "Si": {"Vzz_1e21_V_per_m2": 3.55, "asymmetry": 0.75}, "C": {"Vzz_1e21_V_per_m2": -3.82, "asymmetry": 0.04}}}, "ground_state": {"method": "r²SCAN", "program": "dft", "energy_above_hull_meV_per_atom": 72, "magnetic_order": "antiferromagnetic", "kind_of_order_is_decided_in_this_method": false}, "notes_on_the_results": {"notes": ["By Löwdin's projections, Co's d orbitals hold 7.86 electrons, and dxy + dx²−y² − (dxz + dyz)/2 − dz² is +0.14, with z along the axis of Vzz. These counts move charge from anions to cations, so they compare only between sites with like neighbours, and to about 0.03 electron. A positive imbalance makes Vzz more positive, but uneven p orbitals, which aren't counted, often outweigh it.", "At Sr, Si and C, a coarser mesh of k-points may change the gradient by up to a quarter, or by 0.04 × 10²¹ V/m² where it is small.", "The remaining notes are on the crystal's structure and ground state.", "The magnetic order is undecided, since the lowest states are too close to rank with confidence. DFT often gives a metal weak moments that the real one lacks, so this one's may not be real."]}, "run_times": {"this_property": ["r²SCAN single point with electric field gradients, 2 runs (14 atoms, spin-polarised): 40 s (336 k-points) and 51 s (720 k-points) on 16 vCPUs (Intel Xeon).", "r²SCAN single point (14 atoms, 336 k-points, spin-polarised): 29 s on 16 vCPUs (AMD EPYC).", "Together these used 32 vCPU-minutes."]}}